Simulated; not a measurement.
{"formula": "Zr12AlSn3", "space_group": "P4/mmm", "property": "optical response and colour of a metal", "method": {"name": "r²SCAN", "program": "dft", "known_error": "In our tests on 21 metals, its reflectance near 633 nm missed the measured one by 4 percentage points in the median, but by 19 to 28 in copper, TiN and AuAl₂, and in an earlier test by 38 in VN."}, "notes": ["The spectrum is that of independent particles, without local fields or spin–orbit coupling. The free electrons' damping isn't calculated, but taken as 0.1 eV. The transitions between bands are smeared by 0.1 eV, and their lifetimes, which would smooth peaks and dips, are left out.", "A reflectance is a flat surface's at normal incidence, and the colour is that of its mirror reflection in daylight. They and ε are means over polarisations. The film is free-standing and has that mean ε, and the sunlight is AM1.5G. The sphere is far smaller than the wavelength, and a value for a range is a mean over photon energy. The dip is the lowest clear local minimum from 390 to 750 nm, and its place is only rough.", "The lowest plasmon is taken as the first energy at which ε₁ rises through zero with an ε₂ under 2, or under 5 if that zero is sharp. The strongest peak of energy loss can lie far higher. Over 8 eV ε₁ often grazes zero, so the plasmon can be many eV wide, and another zero could have counted. Its energy hasn't been tested against measurement."], "values": {"unscreened_plasma_energy_of_free_electrons_eV": 3.14, "least_unscreened_plasma_energy_over_polarisations_eV": 2.78, "polarisation_of_plasmon_and_onset": "across c", "lowest_plasmon_eV": 16.02, "interband_onset_eV": null, "reflectance_percent": {"450 nm": 55, "550 nm": 52, "633 nm": 53, "650 nm": 55}, "permittivity_at_633_nm": {"ε1": -2.0, "ε2": 17}, "dip_in_reflectance": {"wavelength_nm": 580, "reflectance_percent": 51}, "interband_ε2": {"0.5 eV": 84, "0.75 eV": 60, "1 eV": 44, "1.25 eV": 36, "1.5 eV": 30, "2 eV": 16, "3 eV": 14, "5 eV": 8.7}, "plasmonic_quality_−ε1/ε2_at_633_nm": 0.12, "colour_CIELAB": {"L*": 77, "a*": 0, "b*": -2, "C*": 2}, "sunlight_absorbed_by_an_opaque_piece_percent": 39, "daylight_through_a_10_nm_film_percent": 24, "width_of_hyperbolic_range_eV": 0.0, "absorption_of_a_small_sphere_in_water_um2_per_um3": {"400 to 700 nm": 15, "700 to 1350 nm": 4.6}, "mean_interband_ε2_from_800_to_2500_nm": 47}, "structure": {"cell": {"a": 4.435, "c": 17.873}, "sites": [["Zr", "1a", 0, 0, 0], ["Zr", "1b", 0, 0, 0.5], ["Zr", "2g", 0, 0, 0.2463], ["Zr", "4i", 0, 0.5, 0.1202], ["Zr", "4i", 0, 0.5, 0.373], ["Al", "1c", 0.5, 0.5, 0], ["Sn", "1d", 0.5, 0.5, 0.5], ["Sn", "2h", 0.5, 0.5, 0.2483]], "relaxed_in": "r²SCAN", "starting_structure": "a guess, made by putting other elements into another crystal's structure, and relaxing or resizing it with learned potentials"}, "ground_state": {"method": "r²SCAN", "program": "dft", "energy_above_hull_meV_per_atom": 32, "magnetic_order": "none"}, "notes_on_the_results": {"notes": ["The free electrons' plasma energy is 3.14 eV (3.3 across c and 2.8 along c). The plasmon is given for light polarised across c, where the crystal conducts best. That polarisation's ε₁ first rises through zero at 2.04 eV, but with an ε₂ of 17 that is too damped to count as a plasmon. The lowest zero that is sharp, or has little loss, is the plasmon at 16.02 eV.", "Up to 8 eV, the mean ε₂ of the transitions between bands has a local peak of 11 at 6.2 eV. For light polarised across c, the ε₂ of the transitions between bands is already over 1 at 0.3 eV, the lowest energy that is looked at, so no onset is given. A clear window, in which it stays under 1 just above the plasmon, is looked for only where the plasmon lies under 5 eV.", "The absorption of a small sphere of it in water has no strong, clear peak between 0.5 and 5 eV, but rises to 56 μm² per μm³ by 5 eV. The sphere's plasmon needs ε₁ near −3.5 and a small ε₂.", "From 5.42 eV to 5.66 eV, ε₁ is negative for one polarisation and positive for another, and that is the widest of several such stretches. But to count as hyperbolic it has to be larger in size than ε₂ in both, and no such range is 0.05 eV wide. Within that stretch it comes nearest at 5.56 eV, where ε is 0.65 + 9.0i across c and −0.72 + 8.8i along c."]}, "run_times": {"this_property": ["r²SCAN single point with independent-particle optics (16 atoms, 196 k-points, 98-point k-mesh for the optics, 256 bands, k·p interpolation between the k-points): 2.8 min on 4 vCPUs (AMD EPYC)."]}}